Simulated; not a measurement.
{"formula": "LaNiAu", "space_group": "C2/m", "property": "optical response and colour of a metal", "method": {"name": "r²SCAN", "program": "dft", "known_error": "In our tests on 21 metals, its reflectance near 633 nm missed the measured one by 4 percentage points in the median, but by 19 to 28 in copper, TiN and AuAl₂, and in an earlier test by 38 in VN."}, "notes": ["The spectrum is that of independent particles, without local fields or spin–orbit coupling. The free electrons' damping isn't calculated, but taken as 0.1 eV. The transitions between bands are smeared by 0.1 eV, and their lifetimes, which would smooth peaks and dips, are left out.", "A reflectance is a flat surface's at normal incidence, and the colour is that of its mirror reflection in daylight. They and ε are means over polarisations. The film is free-standing and has that mean ε, and the sunlight is AM1.5G. The sphere is far smaller than the wavelength, and a value for a range is a mean over photon energy.", "r²SCAN puts the filled d bands of Au too high, so any transitions from them begin too low, in a true metal by some tenths of an eV. r²SCAN misplaces the f levels of La, so the transitions from or to them are unreliable.", "The lowest plasmon is taken as the first energy at which ε₁ rises through zero with an ε₂ under 2, or under 5 if that zero is sharp. The strongest peak of energy loss can lie far higher. Over 8 eV ε₁ often grazes zero, so the plasmon can be many eV wide, and another zero could have counted. Its energy hasn't been tested against measurement."], "structure": {"cell": {"a": 16.442, "b": 4.13, "c": 3.997, "beta": 101.48}, "sites": [["La", "4i", 0.1109, 0, 0.3478], ["Ni", "4i", 0.4643, 0, 0.2202], ["Au", "4i", 0.3062, 0, 0.08]], "relaxed_in": "r²SCAN", "starting_structure": "a calculated one from the Alexandria database"}, "values": {"unscreened_plasma_energy_of_free_electrons_eV": 3.23, "least_unscreened_plasma_energy_over_polarisations_eV": 3.09, "polarisation_of_plasmon_and_onset": "in the direction in which the crystal conducts best", "lowest_plasmon_eV": 11.57, "interband_onset_eV": null, "reflectance_percent": {"450 nm": 51, "550 nm": 55, "633 nm": 55, "650 nm": 55}, "permittivity_at_633_nm": {"ε1": -2.1, "ε2": 19}, "interband_ε2": {"0.5 eV": 58, "0.75 eV": 40, "1 eV": 31, "1.25 eV": 29, "1.5 eV": 24, "2 eV": 19, "3 eV": 11, "5 eV": 7.1}, "plasmonic_quality_−ε1/ε2_at_633_nm": 0.11, "colour_CIELAB": {"L*": 78, "a*": 1, "b*": 4, "C*": 4}, "sunlight_absorbed_by_an_opaque_piece_percent": 43, "daylight_through_a_10_nm_film_percent": 27, "width_of_hyperbolic_range_eV": 0.0, "absorption_of_a_small_sphere_in_water_um2_per_um3": {"400 to 700 nm": 19, "700 to 1350 nm": 5.4}, "mean_interband_ε2_from_800_to_2500_nm": 34}, "ground_state": {"method": "r²SCAN", "program": "dft", "energy_above_hull_meV_per_atom": 63, "magnetic_order": "none"}, "notes_on_the_results": {"notes": ["The free electrons' plasma energy is 3.23 eV (3.4 along b, 3.1 nearly perpendicular to the ab plane and 3.1 at 6° from a). The plasmon is given for light polarised in the direction in which the crystal conducts best. That polarisation's ε₁ first rises through zero at 0.89 eV, but with an ε₂ of 21 that is too damped to count as a plasmon. The lowest zero that is sharp, or has little loss, is the plasmon at 11.57 eV.", "For light polarised in the direction in which the crystal conducts best, the ε₂ of the transitions between bands is already over 1 at 0.3 eV, the lowest energy that is looked at, so no onset is given. A clear window, in which it stays under 1 just above the plasmon, is looked for only where the plasmon lies under 5 eV.", "The absorption of a small sphere of it in water has no strong, clear peak between 0.5 and 5 eV, but rises to 65 μm² per μm³ by 5 eV. The sphere's plasmon needs ε₁ near −3.5 and a small ε₂.", "From 4.06 eV to 5.02 eV, ε₁ is negative for one polarisation and positive for another, and that is the widest of several such stretches. But to count as hyperbolic it has to be larger in size than ε₂ in both, and no such range is 0.05 eV wide. Within that stretch it comes nearest at 4.84 eV, where ε is −2.7 + 7.4i along b and 1.1 + 5.8i perpendicular to the bc plane."]}, "run_times": {"this_property": ["r²SCAN single point with independent-particle optics (6 atoms, 504 k-points, 252-point k-mesh for the optics, 123 bands, k·p interpolation between the k-points): 2.3 min on 4 vCPUs (AMD EPYC)."]}}